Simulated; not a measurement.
{"material": "amorphous Fe₅₂Co₃₀Hf₁₈", "nominal_atomic_percent": {"Co": 30.0, "Fe": 52.0, "Hf": 18.0}, "how_its_cells_were_made": "The learned potential PET-OMat-S 1.0 cooled 4 melts of about 100 atoms (starting temperature 1800 to 2000 K) at 14 to 16 K/ps, with its pressure corrected to DFT's, to 45% of their starting temperature, and then to 300 K in a few ps. VASP, in r²SCAN at one k-point, with collinear spin from a ferromagnetic start, then relaxed each glass's atoms and volume at 0 K. So fast a quench leaves more disorder than a real glass has, and the composition may really crystallise or unmix.", "cell": "Number 2 of 4. One cell's values scatter about the glass's.", "atoms_in_the_cell": {"Co": 30, "Fe": 52, "Hf": 18}, "structure": {"method": "A learned potential's quench, relaxed in r²SCAN by VASP.", "cubic_cell_side_angstrom": 10.977, "positions_angstrom": {"Co": [[9.65, 10.68, 2.08], [7.87, 9.36, 6.09], [1.09, 9.94, 1.2], [5.31, 9.61, 5.52], [5.78, 7.34, 5.52], [10.31, 8.06, 5.99], [6.77, 6.94, 7.58], [0.35, 5.91, 9.41], [5.1, 5.47, 7.45], [6.39, 4.88, 5.4], [8.37, 6.98, 2.45], [0.61, 3.71, 10.31], [4.01, 9.17, 9.13], [4.13, 1.97, 8.63], [7.93, 9.14, 1.18], [0.64, 0.76, 6.92], [4.08, 5.48, 5.19], [0.13, 3.19, 2.34], [0.59, 7.88, 10.81], [0.07, 2.84, 5.0], [5.19, 2.12, 10.81], [6.39, 2.44, 2.05], [3.04, 3.06, 10.54], [2.02, 4.72, 5.84], [7.21, 0.07, 2.48], [0.3, 1.03, 3.14], [7.32, 4.26, 3.24], [9.19, 3.17, 0.87], [3.98, 7.57, 3.97], [5.26, 4.02, 9.2]], "Fe": [[3.52, 9.54, 2.26], [5.92, 9.18, 7.68], [8.86, 3.88, 5.42], [6.58, 7.19, 0.81], [6.82, 2.49, 5.04], [9.24, 4.76, 9.86], [4.66, 6.98, 9.8], [5.88, 6.11, 3.2], [9.55, 4.74, 3.34], [2.02, 4.09, 1.41], [3.11, 9.55, 4.78], [4.31, 7.27, 1.51], [10.49, 6.99, 3.67], [5.42, 0.03, 9.5], [9.48, 6.14, 7.76], [3.38, 5.29, 2.96], [5.23, 9.28, 0.4], [6.99, 5.91, 9.73], [7.16, 3.48, 10.53], [1.72, 7.06, 4.91], [7.32, 0.1, 4.7], [6.59, 1.97, 8.66], [10.2, 8.37, 1.67], [2.14, 2.49, 6.61], [2.2, 7.53, 9.06], [1.35, 10.11, 9.31], [8.99, 7.15, 10.51], [10.62, 5.46, 5.56], [2.81, 8.7, 0.08], [2.55, 2.95, 4.0], [10.01, 10.05, 7.38], [2.45, 5.98, 10.96], [5.02, 3.66, 3.67], [1.03, 6.49, 7.17], [10.11, 10.97, 5.08], [3.8, 2.5, 1.85], [6.08, 0.6, 6.77], [6.96, 8.83, 9.88], [7.87, 5.16, 1.11], [5.05, 0.41, 1.47], [10.86, 8.1, 8.54], [3.19, 0.33, 10.76], [1.87, 0.7, 4.94], [8.5, 8.3, 8.13], [7.8, 10.74, 8.5], [9.0, 2.38, 9.45], [1.04, 4.96, 3.62], [8.88, 9.11, 3.75], [1.3, 9.23, 6.65], [2.45, 0.6, 2.47], [1.78, 1.83, 8.96], [10.54, 0.86, 8.91]], "Hf": [[4.67, 3.13, 6.44], [7.58, 0.83, 0.14], [6.13, 8.85, 3.13], [3.42, 10.93, 7.26], [0.64, 9.48, 3.85], [0.42, 1.35, 0.43], [8.84, 1.99, 3.28], [8.78, 1.48, 6.68], [9.72, 9.77, 10.33], [5.02, 4.76, 0.77], [7.57, 4.23, 7.68], [2.77, 4.71, 8.53], [3.66, 7.58, 6.86], [10.64, 5.57, 1.06], [1.81, 7.35, 2.21], [8.21, 6.67, 5.17], [4.68, 0.9, 4.14], [10.86, 3.67, 7.67]]}}, "density": {"method": "The volume that VASP's r²SCAN gave after the learned potential's quench.", "known_error": "Against 31 measured amorphous metals it was 3% high on average, and its root-mean-square error in a change was 9%.", "g_per_cm3": 9.9}}